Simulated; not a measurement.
{"formula": "BaMnSnF6", "space_group": "P3", "property": "piezoelectric response", "method": {"name": "r²SCAN+U (U = 1.7 eV on Mn), from the Berry phases and stresses of strained cells, the Born charges and the vibrations at Γ, at 0 K, with those charges from Berry phases, and with the electronic permittivity in HSE06, in its magnetic order and averaged over that order's domains", "program": "dft", "known_error": "In our tests of r²SCAN on three crystals like wurtzite, d₃₃ was 2 to 20% from the measured one, and a soft crystal's coefficients, or those whose electrons' and atoms' parts largely cancel, can be much further off; none of those tests was on a magnet."}, "notes": ["Perturbation theory here doesn't take r²SCAN with spin, so the electronic permittivity, on which k² and g rest in part, is HSE06's. In our tests HSE06's electronic permittivity was 5% below the measured one in MnO, and 7 to 25% below PBEsol+U's in four oxides.", "The coefficients are the independent ones of one structural domain, in Voigt's notation, with x along a and y in the plane of a and b. e is for a held strain, and d for a free crystal. Both change sign in the inverted crystal.", "The values leave out spin–orbit coupling.", "The remaining notes are on the crystal's structure and ground state.", "In our tests on five chlorides and bromides, the gap in r²SCAN with a U was up to 1.5 eV too narrow. We have tested no fluoride, whose gap may be several eV too narrow.", "r²SCAN+U can choose the wrong magnetic order, or give one to a crystal that really has none."], "caution": "The crystal's structure or ground state is in some doubt; see the notes after the results.", "structure": {"cell": {"a": 6.056, "c": 4.402}, "sites": [["Ba", "1a", 0, 0, 0], ["Mn", "1b", "1/3", "2/3", 0.3502], ["Sn", "1c", "2/3", "1/3", 0.4294], ["F", "3d", 0.0827, 0.7726, 0.5275], ["F", "3d", 0.4547, 0.0252, 0.0979]], "relaxed_in": "r²SCAN+U (U = 1.7 eV on Mn)", "starting_structure": "a calculated one from the Alexandria database"}, "values": {"largest_longitudinal_e_C_per_m2": 1.06, "largest_longitudinal_d_pC_per_N": 24.0, "largest_shear_d_pC_per_N": 47.2, "size_of_hydrostatic_d_pC_per_N": 9.8, "largest_longitudinal_g_mV_m_per_N": 119, "largest_thickness_coupling_k2_percent": 7.2, "largest_shear_thickness_coupling_k2_percent": 10.2, "largest_clamped_film_e31f_C_per_m2": 1.5, "largest_harvesting_figure_GPa": 8.4, "e_C_per_m2": {"e11": 0.96, "e14": 0.07, "e15": -0.19, "e22": 0.11, "e31": -0.35, "e33": -0.6}, "d_pC_per_N": {"d11": 22.3, "d14": -0.9, "d15": -14.8, "d22": 1.9, "d31": -0.1, "d33": -9.6}, "elastic_constants_GPa": {"C11": 88.8, "C12": 42.9, "C13": 34.8, "C33": 61.7, "C44": 25.2, "C14": 1.7, "C15": 4.1}}, "ground_state": {"method": "r²SCAN+U", "program": "dft", "energy_above_hull_meV_per_atom": 53, "magnetic_order": "antiferromagnetic", "kind_of_order_is_decided_in_this_method": false}, "notes_on_the_results": {"notes": ["The longitudinal e is largest in size along (x, y, z) = (0.52, 0.82, 0.25), at −1.06 C/m². Of that, −0.01 comes from the electrons with the atoms held, and −1.05 from the atoms' shifts, to which the vibration at 81 cm⁻¹ (61% F and 38% Sn, by kinetic energy) gives −0.65.", "A plate's most nearly longitudinal thickness vibration has a coupling k² of up to 7.2%, with the plate's normal along c. Along it, the static permittivity with the cell held is 8.5, and the stiffness against stretching is 62 GPa. A shear thickness vibration's k² is up to 10.2%, with the normal along (x, y, z) = (−0.04, 1.00, 0.05). Its motion is along (x, y, z) = (0.65, 0.02, 0.76), with an e of 0.76 C/m² in size and a stiffness at zero field of 20.1 GPa. The static permittivity along that normal is 28.9.", "In a film that its substrate holds in the plane, the transverse coefficient e₃₁,f, which is the charge on its faces for a stretch in the plane, is up to 1.50 C/m² in size, with the film's normal along (x, y, z) = (0.53, 0.85, 0.00). With that normal, e₃₁,f is +1.49 C/m² for a stretch along (x, y, z) = (0.84, −0.53, −0.04), against +0.39 for one across that. Of the +1.49, +0.11 comes from the electrons with the atoms held, and +1.38 from the atoms' shifts, to which the vibration at 81 cm⁻¹ (61% F and 38% Sn, by kinetic energy) gives +0.93. The harvesting figure e₃₁,f²/ε is up to 8.4 GPa, with the normal along (x, y, z) = (−0.47, 0.88, 0.09), where e₃₁,f is 1.50 C/m² in size and the film's relative permittivity is 30.2.", "In size, the largest longitudinal d is 24.0 pC/N, along (x, y, z) = (0.51, 0.83, 0.22). The largest voltage coefficient g of a plate with electrodes on its faces, which is d over the free crystal's permittivity, both along its normal, is 119 mV m/N, along c. The largest shear coefficient of any cut is 47.2 pC/N in size, with the field along (x, y, z) = (0.03, 1.00, 0.00), and the shear in a plane that contains the field. The hydrostatic coefficient, which is the polarisation that an equal pressure on all sides gives, is 9.8 pC/N in size. For a field along the polar axis, in whichever sense gives the larger result, the least of the three principal strain coefficients is 0.1 pC/N. That is no further from zero than its error of 0.8 pC/N, so its sign isn't settled.", "For comparison, the crystal was relaxed again and calculated wholly in PBEsol, with a U of 3.9 eV on Mn. Its volume there is 1.5% smaller. Its gap on the k-mesh is then 4.09 eV. That gives a largest longitudinal e of 0.84 C/m² and d of 17.0 pC/N. That relaxation, and any run in PBEsol with phonons or Berry phases, count in this record's times, but not in its values.", "The remaining notes are on the crystal's structure and ground state.", "The magnetic order is undecided, since the lowest states are too close to rank with confidence.", "The gap depends on the order: in r²SCAN+U and on the same k-points, another state, with a net moment of 5.0 μB per formula unit, has a gap that is 0.05 eV narrower."]}, "run_times": {"this_property": ["r²SCAN+U finite-difference Γ-point phonons with their ground state (18 atoms, 36 k-points, spin-polarised): 10 min on 16 vCPUs (Intel Xeon).", "r²SCAN+U single point with Berry-phase polarisation, 68 runs (18 atoms, spin-polarised): from 9 s to 37 s (both of those: 36 k-points) on 16 vCPUs, summing to 21 min.", "HSE06 single point (18 atoms, 12 k-points, spin-polarised): 22 s on 16 vCPUs (AMD EPYC).", "HSE06 DFPT permittivity and Born charges with their ground state (18 atoms, 12 k-points, further k-points of its own for the field's response, spin-polarised): 4.5 min on 16 vCPUs (AMD EPYC).", "PBEsol+U single point (18 atoms, 36 k-points, spin-polarised): 23 s on 4 vCPUs (AMD EPYC).", "PBEsol+U single point (18 atoms, 150 k-points, spin-polarised): 23 s on 16 vCPUs (AMD EPYC).", "PBEsol+U relaxation (18 atoms, 36 k-points, spin-polarised, 6 steps): 17 s on 16 vCPUs (AMD EPYC).", "PBEsol+U single point with band energies, 2 runs (18 atoms, 150 k-points, spin-polarised): 43 s (bands at 77 k-points) and 83 s (bands at 155 k-points) on 16 vCPUs.", "PBEsol+U DFPT Γ-point phonons, permittivity and Born charges with their ground state (18 atoms, 36 k-points, further k-points of its own for the field's response, spin-polarised): 94 s on 16 vCPUs (Intel Xeon).", "PBEsol+U single point with Berry-phase polarisation, 13 runs (18 atoms, 4×4×4 k-mesh, spin-polarised): 6 to 18 s each on 16 vCPUs, summing to 2.4 min.", "Together these used 11 vCPU-hours."]}}